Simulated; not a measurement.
{"formula": "RbIrO4", "space_group": "C2/c", "property": "spin–orbit splittings at the band edges", "method": {"name": "r²SCAN with spin–orbit coupling", "program": "dft", "known_error": "In our tests on 11 semiconductors with no atom heavier than tellurium, r²SCAN's split-off energies were typically 5% under the measured ones (in Carrier and Wei, arXiv:cond-mat/0403409), while its gaps are usually too narrow, and its spin splittings have had only one test against measurement (Sakano et al., arXiv:1205.3005)."}, "notes": ["The bands, and so the gap, were made self-consistent with spin–orbit coupling, with no atom moved.", "The crystal has an inversion, which with time reversal keeps every level twofold, so no band's spins are split.", "Coordinates of k are in the reciprocal axes of the conventional cell."], "caution": "The crystal's structure or ground state is in some doubt; see the notes after the results.", "values": {"r²SCAN_gap_without_the_coupling_eV": 0.75, "r²SCAN_gap_with_the_coupling_eV": 0.8, "valence_top_at": "near k = (0.01, 0.98, 0.38)", "conduction_bottom_at": "near k = (0.06, 1, −0.19)", "valence_spin_splitting_meV": 0, "valence_spin_splitting_coefficient_α_eV_Å": 0, "conduction_spin_splitting_meV": 0, "conduction_spin_splitting_coefficient_α_eV_Å": 0}, "structure": {"cell": {"a": 6.754, "b": 10.951, "c": 6.206, "beta": 107.94}, "sites": [["Rb", "4e", 0, 0.168, 0.25], ["Ir", "4e", 0, 0.5005, 0.25], ["O", "8f", 0.0038, 0.3849, 0.5266], ["O", "8f", 0.2359, 0.0375, 0.6627]], "relaxed_in": "r²SCAN", "starting_structure": "a calculated one from the Alexandria database"}, "ground_state": {"method": "r²SCAN", "program": "dft", "energy_above_hull_meV_per_atom": 21, "magnetic_order": "none"}, "notes_on_the_results": {"notes": ["Without the coupling, neither edge is a threefold level that lies clear of the other bands, so no split-off energy is given.", "The remaining notes are on the crystal's structure and ground state.", "In our tests on compounds of Rh, Ir, Pd, Pt or Au with oxygen or a halogen, so narrow a gap in r²SCAN was typically 45 to 65% narrower than HSE06's, which may itself be too wide."]}, "run_times": {"this_property": ["r²SCAN+SOC single point with band energies (12 atoms, 80 k-points, with a search for the band edges over many further k-points): 29 s on 16 vCPUs (Intel Xeon)."]}}